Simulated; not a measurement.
{"formula": "Ta6MoOs", "space_group": "I4/mmm", "property": "Bader charges", "method": {"name": "r²SCAN, with Bader's analysis of the density", "program": "our DFT code", "known_error": "In our tests on over 100 crystals, our DFT code's and VASP's mean charges of an element differed by 0.01 e in the median, and by about 0.3 e at most, in perchlorates, where our DFT code's match a calculation with all the electrons."}, "notes": ["Sites are numbered by element in the order of the structure's list, and are given only where an element's atoms differ by 0.05 e or more.", "A Bader charge is not an oxidation state: in a salt it's usually smaller, and in an alloy it also counts how the atoms share the space.", "Our own script averages the atoms' charges, and gives any maximum of the density on a bond between two like atoms of a non-metal or metalloid to those atoms.", "Electrons between the atoms, as in an electride, count as an atom's unless the density has a maximum there.", "The values leave out spin–orbit coupling."], "values": {"mean_charges_e": {"Ta": 0.37, "Mo": -0.38, "Os": -1.83}, "charges_of_unlike_sites_e": {"Ta1": 0.05, "Ta2": 0.53}, "mean_basin_volumes_Å3": {"Ta": 16.3, "Mo": 16.9, "Os": 21.7}}, "structure": {"cell": {"a": 4.544, "c": 13.235}, "sites": [["Ta", "4e", 0, 0, 0.2489], ["Ta", "8g", 0, 0.5, 0.1195], ["Mo", "2a", 0, 0, 0], ["Os", "2b", 0, 0, 0.5]], "relaxed_in": "r²SCAN", "starting_structure": "a calculated one from the Alexandria database"}, "ground_state": {"method": "r²SCAN", "program": "our DFT code", "energy_above_hull_meV_per_atom": 5, "magnetic_order": "none"}, "run_times": {"this_property": ["Our DFT code, r²SCAN single point with Bader charges (8 atoms, 800 k-points): 91 s on 4 vCPUs (Intel Xeon)."]}}